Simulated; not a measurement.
{"formula": "Ba3Dy2P4S16", "space_group": "Pbcn", "property": "relaxed structure and ground state", "method": {"name": "r²SCAN+rVV10", "program": "our DFT code", "in_general": "The crystal is relaxed with density functional theory in our DFT code, a plane-wave PAW code, using r²SCAN+rVV10, with spin. That is r²SCAN, a meta-GGA functional, with the nonlocal rVV10 term for dispersion forces. DFT starts from a learned potential's guess (PET-MAD or PET-OMat) where that lies near the starting structure, and from the starting structure too where the guess goes far. A few collinear magnetic orders are tried wherever a moment survives, and the relaxation keeps the starting symmetry unless such an order lowers it. All this is at 0 K, for perfectly ordered crystals, without zero-point energy, spin–orbit coupling or a Hubbard U.", "caveats": ["Holding 4f in the core leaves false steps in formation energy. Beyond La's own error against measurement, our sesquioxides in plain r²SCAN are bound too weakly by 0.4 eV for each Pr, 0.25 for Nd and 0.1 for Sm, and too strongly by up to 0.1 for Tb to Er and 0.2 for Tm.", "The steps are smaller in alloys. The energy above competing phases mostly cancels these steps. A frozen 4f shell overstates the lanthanides' contraction. In our r²SCAN tests against measured cells, insulators' volumes were typically 2% too large with Pr or Nd and 1 to 2% too small with Dy to Tm, against 0.5% too large with Y, La or Lu.", "Our PAW files hold the 4f electrons of Dy in the core, as those of a trivalent ion, so its 4f moments and levels are left out unless a method treats that shell by name."]}, "notes": ["Dy is calculated as trivalent, with its 4f electrons held in the core, so their moment and levels are left out. Its PAW file is pslibrary's, regenerated by Quantum ESPRESSO 7.5's atomic code with an added f projector that was set by agreement with VASP.", "Holding 4f in the core leaves false steps in formation energy. Beyond La's own error against measurement, our sesquioxides in plain r²SCAN are bound too weakly by 0.4 eV for each Pr, 0.25 for Nd and 0.1 for Sm, and too strongly by up to 0.1 for Tb to Er and 0.2 for Tm. Gd's and Lu's, with 4f in the valence, are 0.15 and 0.2 too weak on that scale. The steps are smaller in alloys. The energy above competing phases mostly cancels these steps. A frozen 4f shell overstates the lanthanides' contraction. In our r²SCAN tests against measured cells, insulators' volumes were typically 2% too large with Pr or Nd and 1 to 2% too small with Dy to Tm, against 0.5% too large with Y, La or Lu."], "values": {"volume_Å3_per_atom": 24.64, "density_g_per_cm3": 3.7, "band_gap_eV": 2.67, "least_direct_gap_eV": 2.69, "magnetic_order_without_4f_moments": "none"}, "structure": {"cell": {"a": 19.095, "b": 10.243, "c": 12.597}, "sites": [["Ba", "4c", 0, 0.1187, 0.25], ["Ba", "8d", 0.2279, 0.2132, 0.6126], ["Dy", "8d", 0.0737, 0.3712, 0.8877], ["P", "8d", 0.103, 0.4955, 0.1397], ["P", "8d", 0.1309, 0.0596, 0.9527], ["S", "8d", 0.016, 0.3874, 0.0994], ["S", "8d", 0.0314, 0.1182, 0.9155], ["S", "8d", 0.0689, 0.3184, 0.6692], ["S", "8d", 0.1463, 0.0672, 0.1149], ["S", "8d", 0.1499, 0.1203, 0.3954], ["S", "8d", 0.1527, 0.4337, 0.2703], ["S", "8d", 0.1687, 0.4949, 0.5138], ["S", "8d", 0.1925, 0.2061, 0.8873]], "relaxed_in": "r²SCAN+rVV10", "starting_structure": "a measured one from the Crystallography Open Database", "before_relaxation": {"space_group": "Pbcn", "cell": {"a": 19.112, "b": 10.265, "c": 12.602}, "sites": [["Ba", "4c", 0, 0.1194, 0.25], ["Ba", "8d", 0.2277, 0.2107, 0.6114], ["Dy", "8d", 0.0734, 0.3718, 0.887], ["P", "8d", 0.1025, 0.495, 0.1398], ["P", "8d", 0.1312, 0.0615, 0.9513], ["S", "8d", 0.0157, 0.3867, 0.0996], ["S", "8d", 0.0315, 0.1185, 0.9146], ["S", "8d", 0.0692, 0.3189, 0.6683], ["S", "8d", 0.1469, 0.0691, 0.1131], ["S", "8d", 0.1502, 0.1175, 0.3944], ["S", "8d", 0.1525, 0.433, 0.2695], ["S", "8d", 0.1681, 0.4938, 0.514], ["S", "8d", 0.1925, 0.207, 0.8854]]}}, "measured": ["The calculation began from the structure of COD 4000670 (Klawitter et al., Chemistry of Materials, 2005, doi:10.1021/cm051860n)."], "notes_on_the_results": {"notes": ["Relaxed Ba₃Dy₂P₄S₁₆: space group Pbcn, 100 atoms in the primitive cell, 24.64 Å³ per atom, 3.70 g/cm³", "Neighbours: Ba1 has 8 S at 3.25 to 3.40 Å [distorted BaS₈ cube]. Ba2 has 9 S at 3.23 to 3.53 Å. Dy has 8 S at 2.74 to 3.01 Å. P1 and P2 have 4 S at 2.00 to 2.08 Å. S1 and S3 have 1 P at 2.05 to 2.06 Å, 2 Dy at 2.81 to 3.01 Å and 1 Ba at 3.30 to 3.36 Å. S2 and S6 have 1 P at 2.00 to 2.05 Å, 1 Dy at 2.74 to 2.91 Å and 1 Ba at 3.25 to 3.38 Å. S4 has 1 P at 2.07 Å and 3 Ba (1 at 3.27, 1 at 3.29 and 1 at 3.31 Å). S5 has 1 P at 2.01 Å and 2 Ba at 3.26 and 3.40 Å. S7 and S8 have 1 P at 2.03 to 2.08 Å, 1 Dy at 2.77 to 2.83 Å and 2 Ba at 3.23 to 3.53 Å. The shortest Ba–P distance is 3.83 Å.", "Formation energy: −1.398 eV per atom, from bcc Ba (space group Im-3m), hcp Dy (space group P6_3/mmc; taken without spin, though weak 5d moments would lower it by about 20 meV per atom), black P (space group Cmce; measured enthalpies usually start from red P or else from white P, which lies higher) and orthorhombic S₈ (space group Fddd).", "Magnetism: no moments survive from a start with parallel spins. Dy's 4f moment is left out, since its 4f electrons are held in the core.", "Band gap (r²SCAN+rVV10): 2.67 eV, indirect, from Γ to a point near k = (0.02, 0.26, 0.26). At their nearest, the two edges' k-points lie 0.21 Å⁻¹ apart. The least direct gap is 2.69 eV, at a point near k = (0, 0, 0.17). Here k is in the reciprocal axes of the conventional cell."]}, "run_times": {"this_calculation": ["The learned potential PET-OMat, first guess at the structure, which DFT may not use (100 atoms): 16 s on 4 vCPUs (AMD EPYC).", "Our DFT code, r²SCAN+rVV10 single point, 2 runs (100 atoms): 45 s (4 k-points, spin-polarised) and 79 s (18 k-points) on 16 vCPUs.", "Our DFT code, r²SCAN+rVV10 relaxation (100 atoms, 4 k-points, 6 steps): 60 s on 16 vCPUs (AMD EPYC).", "Our DFT code, r²SCAN+rVV10 single point with band energies, 3 runs (100 atoms, 4 k-points): from 71 s (bands at 17 k-points) to 2.3 min (bands at 36 k-points) on 16 vCPUs, summing to 5.5 min.", "Together these used 2.3 vCPU-hours."]}}